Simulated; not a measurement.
{"material": "amorphous Cu₆₄La₂₃Al₁₃", "nominal_atomic_percent": {"Al": 13.0, "Cu": 64.0, "La": 23.0}, "how_its_cells_were_made": "The learned potential PET-MAD-S 1.6 cooled 6 melts of about 100 atoms (starting temperature 1600 to 2000 K) at 18 to 22 K/ps, with its pressure corrected to DFT's, to 45% of their starting temperature, and then to 300 K in a few ps. VASP, in r²SCAN at one k-point, without spin, then relaxed each glass's atoms and volume at 0 K. So fast a quench leaves more disorder than a real glass has, and the composition may really crystallise or unmix.", "cell": "Number 6 of 6. One cell's values scatter about the glass's.", "atoms_in_the_cell": {"Al": 13, "Cu": 64, "La": 23}, "structure": {"method": "A learned potential's quench, relaxed in r²SCAN by VASP.", "cubic_cell_side_angstrom": 12.201, "positions_angstrom": {"Al": [[3.63, 3.59, 7.0], [8.81, 2.44, 0.42], [3.15, 5.28, 4.84], [2.66, 1.39, 8.04], [9.4, 8.94, 4.75], [6.89, 12.09, 9.99], [11.64, 6.93, 0.99], [9.49, 2.6, 7.72], [2.87, 9.56, 10.49], [5.38, 9.45, 6.36], [7.92, 7.75, 8.96], [7.96, 12.02, 0.3], [8.18, 6.69, 3.55]], "Cu": [[3.55, 7.66, 6.44], [6.88, 10.15, 8.38], [7.34, 6.69, 12.09], [9.45, 2.9, 5.18], [2.45, 2.58, 1.23], [11.47, 10.77, 7.68], [7.24, 2.06, 8.83], [4.73, 8.54, 8.65], [6.85, 1.54, 1.79], [3.59, 7.23, 10.75], [11.31, 10.68, 5.33], [4.77, 2.81, 0.62], [6.59, 2.13, 11.37], [0.39, 5.7, 3.4], [4.99, 6.8, 0.41], [7.01, 2.17, 4.29], [5.35, 3.79, 5.18], [0.6, 10.35, 9.87], [4.66, 11.01, 9.35], [7.77, 8.74, 6.63], [10.63, 7.16, 3.29], [5.5, 6.0, 3.92], [5.42, 3.63, 8.85], [10.65, 0.66, 6.46], [1.36, 3.7, 8.28], [10.75, 2.95, 11.06], [4.83, 1.3, 9.63], [11.3, 9.54, 3.19], [10.38, 6.88, 9.2], [5.53, 10.05, 1.96], [6.77, 8.44, 4.42], [3.85, 5.54, 9.03], [0.0, 8.46, 8.57], [10.53, 5.32, 11.49], [8.33, 0.92, 5.92], [1.71, 3.46, 3.51], [1.23, 0.91, 2.39], [3.19, 11.19, 2.64], [11.06, 4.21, 8.94], [6.32, 7.68, 2.15], [9.09, 10.83, 6.42], [0.96, 8.1, 2.49], [12.18, 6.09, 7.7], [8.73, 0.19, 8.22], [2.42, 12.11, 10.06], [5.18, 4.75, 11.22], [1.68, 7.99, 0.09], [1.29, 10.33, 3.91], [7.62, 4.55, 4.59], [9.43, 7.49, 11.31], [0.78, 1.3, 12.08], [3.99, 11.08, 4.94], [9.97, 4.88, 3.66], [10.1, 8.69, 7.31], [10.55, 0.61, 12.19], [9.28, 6.03, 1.31], [7.31, 3.28, 6.71], [8.94, 1.33, 10.41], [3.64, 9.12, 0.69], [2.31, 5.7, 7.14], [11.69, 8.46, 11.18], [5.89, 6.61, 9.95], [2.41, 7.71, 8.6], [8.85, 2.89, 2.81]], "La": [[2.83, 3.17, 10.64], [8.92, 9.14, 1.52], [5.93, 6.12, 6.86], [3.76, 8.4, 3.59], [9.51, 5.89, 6.53], [0.48, 7.89, 5.52], [9.66, 10.27, 10.04], [0.72, 10.73, 0.72], [0.84, 5.98, 10.36], [2.35, 10.41, 7.33], [4.08, 1.77, 3.61], [2.73, 5.57, 1.62], [1.25, 0.62, 5.24], [5.55, 0.68, 6.9], [8.17, 4.58, 10.05], [10.25, 0.29, 3.1], [4.31, 12.19, 0.17], [0.02, 3.8, 5.78], [6.2, 9.26, 11.33], [11.89, 1.08, 9.24], [11.66, 3.52, 1.54], [6.97, 11.38, 3.94], [6.65, 4.53, 1.72]]}}, "density": {"method": "The volume that VASP's r²SCAN gave after the learned potential's quench.", "known_error": "Against 31 measured amorphous metals it was 3% high on average, and its root-mean-square error in a change was 9%.", "g_per_cm3": 6.96}, "resistivity": {"method": "Calculated by the Kubo–Greenwood formula, in r²SCAN without spin, by our plane-wave PAW DFT code, at 500 eV on a shifted 3×3×3 mesh. The formula's delta function is broadened to a half-width of 0.1 eV at 1/e of its height. The conductivity is averaged over the axes. The structure is VASP's relaxed one, with no thermal motion, so the temperature enters only by the Fermi function. Spin–orbit coupling, localisation beyond the cell, and a real sample's impurities, voids and surfaces are left out.", "known_error": "It narrowly missed our bar on 93 measured amorphous metals with under 40% of Mn, Fe and Co. It was about 10% low on average, and the root-mean-square error of the logarithm was 26% (32% among films), against 53% for one constant. By a split made afterwards, the 71 that are based on transition metals give 21% against 28%, with 83% of clearly different pairs in the right order, where our bar is 85%. All ten that measure over 300 µΩ cm came out at 0.4 to 0.7 of that. Only one of the 93 held nitrogen, and none was a boride or phosphide of an early transition metal.", "at_300_k_microohm_cm": 158.0, "at_other_broadenings_microohm_cm": {"0.05 eV": 178.0, "0.2 eV": 146.0, "0.4 eV": 143.0}, "notes_on_the_results": {"cautions": ["Among the checked alloys that were calculated at 100 to 200 µΩ cm, one constant did as well as this method (22%), so a small difference from another such alloy may not be real."]}}, "density_of_states": {"method": "Our sums over the same levels, in r²SCAN without spin, by our plane-wave PAW DFT code, each broadened by exp(−x²/s²) with s = 0.15 eV, and counting both spins.", "known_error": "It wasn't checked against measurements. A measured Sommerfeld coefficient is larger than the bare one, by the electrons' coupling to vibrations and spins.", "at_the_fermi_level_per_ev_and_atom": 0.51}, "run_times": ["r²SCAN ground state and Kubo–Greenwood sums in our DFT code (100 atoms): 428 s on 16 vCPUs (AMD EPYC)."]}